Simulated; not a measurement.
{"formula": "Sm2O3", "space_group": "C2/m", "property": "the gap's shift by zero-point motion and by warming, and its slope", "method": {"name": "the gap with temperature, starting from the crystal as relaxed in r²SCAN", "program": "VASP 6.6.1; our DFT code; the learned potential PET-OMat", "settings": {"functional": "r2SCAN"}, "run_in": "r²SCAN", "in_general": "Second-order perturbation theory (Allen, Heine and Cardona, non-adiabatic) shifts the ground state's band edges by PBEsol's or r²SCAN's harmonic phonons, corrected for long polar waves. Thermal expansion comes from a learned potential, which relaxes the crystal itself, and its effect from the ground state's method. Anharmonicity, spin–orbit coupling and excitons are omitted. PBE's zero-point shifts mostly lie within 25% of measured ones (Miglio and others, 2020), and slopes are usually too gentle. A run that names no functional takes r²SCAN where the tool allows that for the crystal, and otherwise PBEsol. In our tests on 15 crystals, r²SCAN's zero-point shifts were 40% over measured ones at the median. PBEsol's shifts are ABINIT's or Quantum ESPRESSO 7.5's, with our own pseudopotentials. r²SCAN's are VASP's, from displaced supercells. Our scripts join the sums and work out α, the expansion, supercells' force constants and, outside ABINIT, the longest waves.", "caveats": ["Our PAW files hold the 4f electrons of Sm in the core, as those of a trivalent ion, so its 4f moments and levels are left out unless a method treats that shell by name."]}, "caution": "Some of these results are doubtful; see the notes after them.", "values": {"zero-point_shift_of_the_gap_with_r²SCAN's_phonons_in_meV": null, "shift_of_the_gap_at_300_K_from_the_static_crystal's_with_r²SCAN's_phonons_in_meV": null, "change_of_the_gap_with_temperature_near_300_K_with_r²SCAN's_phonons_in_meV/K": null, "change_of_the_gap_with_temperature_near_300_K_at_a_fixed_lattice_with_r²SCAN's_phonons_in_meV/K": null, "zero-point_shift_of_the_gap_at_a_fixed_lattice_with_r²SCAN's_phonons_in_meV": null, "shift_of_the_gap_at_300_K_at_a_fixed_lattice_with_r²SCAN's_phonons_in_meV": null, "band_gap_at_300_K_with_r²SCAN's_phonons_in_eV": null, "Fröhlich_coupling_α_of_the_more_strongly_coupled_carrier_with_r²SCAN's_phonons": null}, "structure": {"cell": {"a": 14.233, "b": 3.614, "c": 8.856, "beta": 99.92}, "sites": [["Sm", "4i", 0.1348, 0, 0.4879], ["Sm", "4i", 0.1904, 0, 0.1377], ["Sm", "4i", 0.4663, 0, 0.188], ["O", "2a", 0, 0, 0], ["O", "4i", 0.027, 0, 0.6558], ["O", "4i", 0.2963, 0, 0.3744], ["O", "4i", 0.3248, 0, 0.0279], ["O", "4i", 0.3712, 0, 0.7155]], "relaxed_in": "r²SCAN", "starting_structure": "a measured one from the Crystallography Open Database"}, "notes_on_the_results": {"notes": ["The gap with temperature, by the non-adiabatic theory of Allen, Heine and Cardona in VASP, with r²SCAN's electrons and harmonic phonons in the ground state's own cell: not settled. In r²SCAN a phonon branch is imaginary or nearly so between the wave vectors that were calculated. Either the crystal is close to a distortion or the interpolation fails, and harmonic averages can't be trusted. What was calculated follows, but may be far off, and counts as no value. Between the ground state's band edges this calculation has a gap of 4.28 eV.", "At a fixed lattice, zero-point motion moves the valence edge (at Γ) by +287 meV and the conduction edge (at the zone-boundary point k = (1, 0, 0)) by −226, and so the gap by −513. At 300 K these are +402, −260 and −662 meV.", "For comparison, the long-range field of polar phonons alone would bind a hole by 370 meV (α = 6.6, with ⟨√m⟩² = 4.3 electron masses), and an electron by 191 meV (α = 3.4, with ⟨√m⟩² = 1.2 electron masses). That is Fröhlich's αħω, with ε∞ = 4.2, ε₀ = 25.3 and a mean polar phonon of 57 meV. The Born charges and ε∞ are by perturbation theory in our DFT code, with r²SCAN.", "The phonons' mean energy is 35 meV. The atoms' root mean square displacements along one axis at 0 and 300 K are, in pm: O 5.9 and 10.3; Sm 3.2 and 8.2.", "The thermal expansion is left out, since in the learned potential PET-OMat, which relaxes the structure in place of DFT, the crystal's phonons, averaged over its pulls and pushes, have an imaginary mode of 33i cm⁻¹. It may be unstable, or turn so under a slight strain, but a potential can also invent such a mode.", "Without the expansion there are no totals. At a fixed lattice, the gap changes by −0.866 meV/K near 300 K. None of these shifts is settled.", "The phonons were calculated in one supercell, of 90 atoms and with one wave vector for its electrons, and interpolated to a mesh of 20×20×8, with a correction for longer polar waves. Halving that mesh moves the shifts at 0 and 300 K by 20 and 20 meV, and the slope by 0.02 meV/K. Another valley lies close to the valence edge, and may shift differently. A hole couples so strongly that it may well trap itself, which this theory leaves out. The sum's broadening, of 20 meV, makes the polar phonons' part of the slope a tenth or two too steep. Some phonons come out imaginary or next to zero from the interpolation, and the imaginary ones are left out.", "A second run, in a wider supercell, could outlast the 20 hours that a run is given here."]}, "run_times": {"this_calculation": ["Our DFT code, r²SCAN single point (15 atoms, 60 k-points): 10 s on 4 vCPUs (Intel Xeon).", "Our DFT code, r²SCAN DFPT permittivity and Born charges with their ground state (15 atoms, 60 k-points, 80-point k-mesh for the field's response in a reduced basis): 2.2 min on 16 vCPUs (Intel Xeon).", "The learned potential PET-OMat, relaxation, and quasi-harmonic phonons in supercells (15-atom unit cell): 2.9 min on 4 vCPUs (Intel Xeon).", "Our DFT code, r²SCAN single point with band energies, 2 runs (15 atoms, 60 k-points): 10 s (bands at 25 k-points) and 10 s (bands at 26 k-points) on 4 vCPUs (Intel Xeon)."]}}